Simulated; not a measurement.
{"series": "elimination from an adsorbed fragment, as the site's atoms change (reaction: Ge₂H₅* + H* → GeH₂* + GeH₄(g); crystal: Si; face: (110); cover of the other sites: H; site: two bonded surface atoms)", "what_changes": "the site's atoms", "about": "These values are gathered from the members' own records, and the series may have further members that aren't given here. A pair of members is compared in the methods that have both. The methods disagree on it if two put it in opposite orders, each by more than any stated margin, and it's otherwise too close to tell if one is within that margin. Signs are counted likewise. A percentage is null where the mean size is within the margin. Agreement between methods doesn't show that they're right.", "quantities": [{"quantity": "the largest rise on the whole way from the reactants to the products, any desorption included, in eV", "methods_and_checks": ["Plane-wave PAW DFT on slabs in VASP 6.6.1, with no zero-point terms. A learned potential proposed the structures, r²SCAN+rVV10 converged them, and any other method is a single point on those. This sort of step hasn't been checked against measurements. Where 17 of our saddles' energies from the gas were set against experiments, mostly for small molecules on silicon and metals, r²SCAN+rVV10 was off by 0.38 eV on average (70% of their mean size), and too low in 16. On the same structures the error was 0.30 eV (55%) in rev-vdW-DF2, 0.28 eV (51%) in RPBE. These checks, and any counts of repeated searches, are from calculations in our DFT code, another code. On our DFT code's structures for 81 cases, VASP's barriers and energies differed from that code's by a mean 0.016 eV in r²SCAN+rVV10 (1.4% of their mean size), by 0.009 eV or less in HSE06-D3(BJ) and RPBE (under 1%), and by 0.031 eV in rev-vdW-DF2 (3%). In the 38 quickest of 64 cases that were repeated whole, r²SCAN+rVV10's values differed by a median 0.013 eV (1%). But three of those searches ended with another path or site, and had values up to fourfold, or 1.5 eV, apart. RPBE has no dispersion term, so can put a state that dispersion binds, as it does a large adsorbed molecule, far too high. The methods' agreement is therefore also counted without it. A value “on a cluster” is a hybrid's on the slab, corrected to the named method on a cluster that is cut from it, and so isn't independent of that hybrid's."], "members": [{"member": "at two bonded surface atoms (Ge–Ge₂H₅ and Ge–H)", "note": "Its own record lists a doubt. Its saddle is very loose, or another motion's.", "r²SCAN+rVV10": 2.26, "CCSD(T) on a cluster": 2.52, "HSE06-D3(BJ)": 2.27, "rev-vdW-DF2": 2.0, "RPBE": 2.04, "ωB97M-V on a cluster": 2.55}, {"member": "at two bonded surface atoms (Si–Ge₂H₅ and Si–H)", "note": "Its own record lists a doubt. One of its bonds parts where no saddle was located, so its value may be too low.", "r²SCAN+rVV10": 2.75, "CCSD(T) on a cluster": 2.98, "HSE06-D3(BJ)": 2.75, "rev-vdW-DF2": 2.48, "RPBE": 2.66, "ωB97M-V on a cluster": 2.9}], "agreement": {"margin": 0.03, "all methods but CCSD(T) on a cluster and RPBE and ωB97M-V on a cluster": {"on_each_member's_sign": {"agree": 2, "disagree": 0}, "on_each_pair's_order": {"agree": 1, "disagree": 0}}, "all methods": {"on_each_member's_sign": {"agree": 2, "disagree": 0}, "on_each_pair's_order": {"agree": 1, "disagree": 0}}, "HSE06-D3(BJ) against r²SCAN+rVV10": {"on_each_member's_sign": {"agree": 2, "disagree": 0}, "on_each_pair's_order": {"agree": 1, "disagree": 0}, "mean_difference": 0.005, "mean_absolute_difference_as_percent_of_the_mean_size": 0.2, "mean_absolute_difference_in_changes_between_members_as_percent_of_their_mean_size": 2.0}, "rev-vdW-DF2 against r²SCAN+rVV10": {"on_each_member's_sign": {"agree": 2, "disagree": 0}, "on_each_pair's_order": {"agree": 1, "disagree": 0}, "mean_difference": -0.265, "mean_absolute_difference_as_percent_of_the_mean_size": 10.6, "mean_absolute_difference_in_changes_between_members_as_percent_of_their_mean_size": 2.0}, "CCSD(T) on a cluster against r²SCAN+rVV10": {"on_each_member's_sign": {"agree": 2, "disagree": 0}, "on_each_pair's_order": {"agree": 1, "disagree": 0}, "mean_difference": 0.245, "mean_absolute_difference_as_percent_of_the_mean_size": 9.8, "mean_absolute_difference_in_changes_between_members_as_percent_of_their_mean_size": 6.1}, "RPBE against r²SCAN+rVV10": {"on_each_member's_sign": {"agree": 2, "disagree": 0}, "on_each_pair's_order": {"agree": 1, "disagree": 0}, "mean_difference": -0.155, "mean_absolute_difference_as_percent_of_the_mean_size": 6.2, "mean_absolute_difference_in_changes_between_members_as_percent_of_their_mean_size": 26.5}, "ωB97M-V on a cluster against r²SCAN+rVV10": {"on_each_member's_sign": {"agree": 2, "disagree": 0}, "on_each_pair's_order": {"agree": 1, "disagree": 0}, "mean_difference": 0.22, "mean_absolute_difference_as_percent_of_the_mean_size": 8.8, "mean_absolute_difference_in_changes_between_members_as_percent_of_their_mean_size": 28.6}}}, {"quantity": "the reaction energy, in eV", "methods_and_checks": ["Plane-wave PAW DFT on slabs in VASP 6.6.1, with no zero-point terms. A learned potential proposed the structures, r²SCAN+rVV10 converged them, and any other method is a single point on those. This sort of step hasn't been checked against measurements. Where 17 of our saddles' energies from the gas were set against experiments, mostly for small molecules on silicon and metals, r²SCAN+rVV10 was off by 0.38 eV on average (70% of their mean size), and too low in 16. On the same structures the error was 0.30 eV (55%) in rev-vdW-DF2, 0.28 eV (51%) in RPBE. These checks, and any counts of repeated searches, are from calculations in our DFT code, another code. On our DFT code's structures for 81 cases, VASP's barriers and energies differed from that code's by a mean 0.016 eV in r²SCAN+rVV10 (1.4% of their mean size), by 0.009 eV or less in HSE06-D3(BJ) and RPBE (under 1%), and by 0.031 eV in rev-vdW-DF2 (3%). In the 38 quickest of 64 cases that were repeated whole, r²SCAN+rVV10's values differed by a median 0.013 eV (1%). But three of those searches ended with another path or site, and had values up to fourfold, or 1.5 eV, apart. RPBE has no dispersion term, so can put a state that dispersion binds, as it does a large adsorbed molecule, far too high. The methods' agreement is therefore also counted without it. A value “on a cluster” is a hybrid's on the slab, corrected to the named method on a cluster that is cut from it, and so isn't independent of that hybrid's."], "members": [{"member": "at two bonded surface atoms (Ge–Ge₂H₅ and Ge–H)", "note": "Its own record lists a doubt.", "r²SCAN+rVV10": 1.76, "CCSD(T) on a cluster": 1.84, "HSE06-D3(BJ)": 1.89, "rev-vdW-DF2": 1.66, "RPBE": 1.31, "ωB97M-V on a cluster": 1.9}, {"member": "at two bonded surface atoms (Si–Ge₂H₅ and Si–H)", "note": "Its own record lists a doubt.", "r²SCAN+rVV10": 1.87, "CCSD(T) on a cluster": 1.98, "HSE06-D3(BJ)": 1.98, "rev-vdW-DF2": 1.79, "RPBE": 1.4, "ωB97M-V on a cluster": 2.0}], "agreement": {"margin": 0.03, "all methods but CCSD(T) on a cluster and RPBE and ωB97M-V on a cluster": {"on_each_member's_sign": {"agree": 2, "disagree": 0}, "on_each_pair's_order": {"agree": 1, "disagree": 0}}, "all methods": {"on_each_member's_sign": {"agree": 2, "disagree": 0}, "on_each_pair's_order": {"agree": 1, "disagree": 0}}, "HSE06-D3(BJ) against r²SCAN+rVV10": {"on_each_member's_sign": {"agree": 2, "disagree": 0}, "on_each_pair's_order": {"agree": 1, "disagree": 0}, "mean_difference": 0.12, "mean_absolute_difference_as_percent_of_the_mean_size": 6.6, "mean_absolute_difference_in_changes_between_members_as_percent_of_their_mean_size": 18.2}, "rev-vdW-DF2 against r²SCAN+rVV10": {"on_each_member's_sign": {"agree": 2, "disagree": 0}, "on_each_pair's_order": {"agree": 1, "disagree": 0}, "mean_difference": -0.09, "mean_absolute_difference_as_percent_of_the_mean_size": 5.0, "mean_absolute_difference_in_changes_between_members_as_percent_of_their_mean_size": 18.2}, "CCSD(T) on a cluster against r²SCAN+rVV10": {"on_each_member's_sign": {"agree": 2, "disagree": 0}, "on_each_pair's_order": {"agree": 1, "disagree": 0}, "mean_difference": 0.095, "mean_absolute_difference_as_percent_of_the_mean_size": 5.2, "mean_absolute_difference_in_changes_between_members_as_percent_of_their_mean_size": 27.3}, "RPBE against r²SCAN+rVV10": {"on_each_member's_sign": {"agree": 2, "disagree": 0}, "on_each_pair's_order": {"agree": 1, "disagree": 0}, "mean_difference": -0.46, "mean_absolute_difference_as_percent_of_the_mean_size": 25.3, "mean_absolute_difference_in_changes_between_members_as_percent_of_their_mean_size": 18.2}, "ωB97M-V on a cluster against r²SCAN+rVV10": {"on_each_member's_sign": {"agree": 2, "disagree": 0}, "on_each_pair's_order": {"agree": 1, "disagree": 0}, "mean_difference": 0.135, "mean_absolute_difference_as_percent_of_the_mean_size": 7.4, "mean_absolute_difference_in_changes_between_members_as_percent_of_their_mean_size": 9.1}}}]}